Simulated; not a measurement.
{"formula": "CsRbEu2Bi2", "space_group": "P4mm", "property": "refractive index and optical absorption", "method": {"name": "r²SCAN+rVV10 by independent particles, moved to HSE06's gap, without excitons, local fields, phonons or spin–orbit coupling", "program": "dft", "known_error": "In our test on PbTe, whose gap spin–orbit coupling nearly closes, this method falsely made it a solar cell of 28% efficiency."}, "notes": ["Spin–orbit coupling, which is left out, may change the gap and this spectrum.", "The onsets share the error of HSE06's gap. In our tests on three rock-salt chalcogenides of divalent europium, HSE06's gap was 1 to 1.5 eV narrower than the measured one, and we have no test on its other compounds.", "The remaining notes are on the crystal's structure and ground state.", "r²SCAN can make the volume of a compound of divalent Eu 5% too small.", "r²SCAN puts europium's filled 4f states too high, so the real gap may be much wider than r²SCAN's.", "The ground state's two gaps alone don't show whether spin–orbit coupling has inverted the bands.", "With spin–orbit coupling a gap in r²SCAN+rVV10 is usually too narrow, unless the bands are inverted, so it needn't be nearer the real one than the gap without.", "r²SCAN+rVV10 can choose the wrong magnetic order, or give one to a crystal that really has none."], "caution": "Some of these results are doubtful; see the notes after them.", "values": {"refractive_index_at_long_wavelengths": 2.57, "electronic_permittivity": 6.59, "refractive_index_at_589_nm": 2.61, "refractive_index_at_589_nm_by_polarisation": {"across c": 2.6, "along c": 2.63}, "birefringence_at_long_wavelengths": 0.123, "birefringence_at_589_nm": 0.026, "abbe_number": null, "onset_of_direct_absorption_at_1_per_μm_eV": 1.38, "onset_above_band_gap_eV": 0.2, "onset_of_direct_absorption_at_10_per_μm_eV": 1.68, "direct_absorption_at_589_nm_per_μm": 6.1, "efficiency_of_an_ideal_solar_cell_0.5_μm_thick_by_direct_absorption_percent": 27.2}, "structure": {"cell": {"a": 5.589, "c": 8.842}, "sites": [["Cs", "1a", 0, 0, 0], ["Rb", "1b", 0.5, 0.5, 0.2666], ["Eu", "2c", 0.5, 0, 0.6336], ["Bi", "1a", 0, 0, 0.4316], ["Bi", "1b", 0.5, 0.5, 0.8374]], "relaxed_in": "r²SCAN+rVV10", "starting_structure": "a calculated one from the Open Quantum Materials Database"}, "ground_state": {"method": "r²SCAN+rVV10", "program": "dft", "energy_above_hull_meV_per_atom": 17, "magnetic_order": "ferromagnetic", "kind_of_order_is_decided_in_this_method": false}, "notes_on_the_results": {"notes": ["Spin–orbit coupling takes much of r²SCAN+rVV10's gap, so this spectrum, which lacks it, may be far from the real one.", "Every transition is moved up by 1.03 eV, which makes the least direct gap 1.33 eV, as in HSE06. The band gap in HSE06 is 1.18 eV, and without phonons nothing is absorbed between the two.", "The transition across r²SCAN+rVV10's least direct gap, at M, is weak: its Kane energy 2|p|²/m is 0.04 eV, as a mean over polarisations (0.07 across c and 0.00 along c). That is summed over the 5 transitions within about 0.03 eV of the lowest. The first transition at that point whose mean Kane energy is 1 eV or more lies 1.80 eV higher.", "The polarisations' onsets lie close together: their spread, from where one reaches 1 per μm to where all do, is 0.02 eV.", "Up to 8 eV, the mean ε₂, smoothed by 0.1 eV, has peaks of 3.4 at 1.7 eV, 11 at 4.2 eV, 10 at 4.9 eV and 2.8 at 7.2 eV.", "Light of 589 nm lies above the direct gap, so the index there is the real part of a complex one, which we haven't tested and which can change fast with the wavelength. The mean index rises by 0.3246 from 656 to 486 nm, for an Abbe number of 5.0, which doesn't count, since the crystal absorbs at or near those wavelengths.", "Sunlight (AM1.5G) offers 40.8 mA/cm² above the band gap of 1.18 eV, of which a film 500 nm thick on a mirror, with no reflection at its front, absorbs 33.5 by direct transitions. With only the radiative loss of a perfect absorber with that gap, a film's efficiency would be 27.2%. That is as uncertain as the absorption near the edge.", "The shift exceeds the gap that it corrects, so the strength of the absorption near the edge is uncertain. Where that absorption is strong, the index is uncertain too, even at long wavelengths. In a magnet one shift for all transitions is crude, and those within an ion's own shell, which colour many such crystals, are missing. With Bi, spin–orbit coupling could lower the edge by anything from almost nothing to about 1.2 eV, and no value from this spectrum is corrected for that. If p, d or f levels of Bi form a band edge, spin–orbit coupling mixes them, which can brighten a weak or forbidden transition, though not one that parity forbids. r²SCAN+rVV10 misplaces the f levels of Eu, so the transitions from or to them are unreliable.", "The remaining notes are on the crystal's structure and ground state.", "The magnetic order is undecided, since the lowest states are too close to rank with confidence."]}, "run_times": {"this_property": ["HSE06 single point with band energies (6 atoms, 32 k-points, bands at 2 k-points, spin-polarised): 54 s on 16 vCPUs (Intel Xeon).", "r²SCAN+rVV10 single point with independent-particle optics (6 atoms, 200 k-points, 100-point k-mesh for the optics, 118 bands, k·p interpolation between the k-points, spin-polarised): 2.5 min on 4 vCPUs (Intel Xeon).", "r²SCAN+rVV10 single point with independent-particle optics (6 atoms, 200 k-points, 1 k-point for the optics, 34 empty bands, spin-polarised): 3.2 min on 4 vCPUs (Intel Xeon).", "Together these used 37 vCPU-minutes."]}}